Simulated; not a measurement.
{"material": "amorphous SiO₂/largely crystalline HfO₂ with an oxide layer of 50% Ta and 50% Zr, at 10.9×10¹⁴ cations/cm²", "family": "thinner and thicker dipole layers between amorphous silica and largely crystalline hafnia", "design": {"dopant": "Ta", "codopant": "Zr", "share": 50, "cations": 12}, "added_cations_1e14_per_cm2": {"Ta": 5.44, "Zr": 5.44}, "method": "Learned potentials made this structure. NEP89 quenched the two films, and PET-MAD relaxed them, and then, with every mass set to 25 u, melted the middle of the stack at 5000 K, held it at 3200 K for 4.5 ps, cooled it to 1400 K in 9 ps and then to 100 K, and relaxed it. r²SCAN at 500 eV (PAW, Γ point, dipole correction) then relaxed it for up to 12 steps, towards 0.12 eV/Å. Atoms tagged 0 stayed where the potentials put them, and those tagged 2 moved as one body. The undoped stacks' and crystalline oxides' values were calculated beforehand in the DFT code, with the same PAW files. A threshold shift is the vacuum step of a blank, which is the same stack with a layer of HfO₂, less this stack's. The blank's layer has as many cations as this one. What HSE06 adds to the blank is taken from a blank with eight. No cell was tested for whether bonds still join the silica to the hafnia.", "check_against_measurements": "At this dose the method failed its check. With La, Al and Y, mean shifts from the blank were 0.37 V off, where predicting no shift gives 0.29, though the three came out in the measured order. From the stack with no layer, which wasn't the check's zero, they were 0.20 V off. The measured values were interpolated or scaled from other doses, and the other elements and quantities are unchecked at this one. Measured with Ta alone, in other stacks: about +0.1 V from a cap of unknown dose (Sato et al., VLSI Symposium 2008). No measured shift was compared for Zr.", "limits": "There is no silicon channel, gate metal or fixed charge, and the layer was put at the interface by hand. The potentials have no explicit long-range electrostatics. PET-MAD's energies favour large dipoles more than r²SCAN's do, so it probably exaggerates differences between layers. The slab's free faces can set its gap. The melt's height is fixed by an assumed volume for each oxide, which the added thickness mostly repeats.", "note": "This is one small glass. Its step scatters from glass to glass by 0.6 to 1.2 V, depending on the layer, so only the mean of many is a prediction. A state's shares are as the DFT code divides it among the atoms, and another division would give other shares.", "zero_of_the_shifts": "The blank only adds HfO₂ to HfO₂, which should shift nothing, yet its vacuum step lies 0.41 ± 0.05 V from that of the stack with no layer, for an unknown cause. So the zero of these shifts is unsure by about that much, and those from the blank were mostly more negative than the measured ones. This layer's mean shift is negative from the blank and positive from the stack with no layer, so the calculation doesn't show which way it moves a threshold.", "threshold_shift_of_all_cells_V": {"mean": -0.177, "standard_error": 0.065, "cells": 128, "mean_from_the_stack_with_no_layer": 0.232}, "r2SCAN": {"vacuum_step_hafnia_less_silica_eV": -3.136, "slab_gap_eV": 3.336, "highest_filled_state_shares": {"O": 0.96, "Si": 0.03, "Hf": 0.0, "Ta": 0.01, "Zr": 0.01}, "lowest_empty_state_shares": {"O": 0.38, "Si": 0.0, "Hf": 0.36, "Ta": 0.22, "Zr": 0.04}, "threshold_shift_V": 1.332, "largest_force_left_eV_per_angstrom": 2.105, "dopants": {"Ta": {"effective_coordination_number": 5.16, "oxygen_bond_angstrom": 1.938, "share_of_its_oxygens_on_Si": 0.39, "share_of_its_oxygens_on_Hf": 0.39}, "Zr": {"effective_coordination_number": 5.18, "oxygen_bond_angstrom": 2.066, "share_of_its_oxygens_on_Si": 0.28, "share_of_its_oxygens_on_Hf": 0.48}}, "Si_O_Si_bridges": 37, "oxygens_on_one_Si": 22, "O_O_bonds": 0}, "structure_from_the_learned_potentials": {"cell_angstrom": [10.5, 10.5, 31.0], "elements": "O O Si O O O O Si O O O Si O O O Si O Si Si O O O O O O O Si O Si Si O O O Si O O Si O Si O Si O O O O Si O O Si O Si O O O O Si O O Si O O Si Si O O Si Si O Si Si O O O O Hf O O O O O O O O O Hf Hf O Hf Hf O O Hf O Hf O O O Hf O Hf Hf O O O O O O Hf Hf O O O Hf Hf O O Hf O Hf O O Hf O O O Hf O O O O Hf Hf O Hf O O O Hf O O O O Hf Hf O O Ta Ta O O O O Ta O O Ta Zr O Zr Zr O Zr O Ta O Zr Zr O O Ta O O O O O O O O O O O O O", "tags": "100010011000011001001011001001101010111110011001111100111000010011110011221211122212221211122112112121212221221112121211222212211112221121112121111111111111111111111111111111111111111", "positions_angstrom": [[5.217, 0.379, 16.076], [10.329, 9.98, 5.473], [3.38, 1.358, 6.176], [6.757, 5.049, 8.37], [0.95, 9.374, 9.837], [6.169, 8.656, 5.673], [4.841, 9.188, 7.855], [1.968, 5.258, 18.493], [3.558, 5.796, 12.655], [3.032, 5.545, 5.248], [8.821, 7.913, 5.549], [7.364, 7.682, 6.216], [7.902, 3.769, 6.401], [7.97, 7.039, 10.322], [3.039, 2.083, 10.281], [0.332, 0.782, 6.291], [10.494, 8.426, 7.581], [4.194, 2.08, 9.164], [10.331, 9.633, 8.67], [9.469, 2.91, 8.397], [8.991, 4.478, 10.663], [4.723, 3.605, 8.997], [4.402, 6.038, 9.904], [5.276, 0.903, 9.486], [10.488, 4.592, 6.693], [1.016, 7.548, 5.282], [10.052, 3.743, 9.699], [3.54, 8.05, 5.91], [9.413, 3.357, 6.836], [3.211, 6.006, 11.073], [6.533, 7.074, 12.6], [0.295, 0.471, 7.895], [0.502, 2.75, 10.562], [10.304, 8.426, 5.951], [2.347, 7.382, 10.95], [1.853, 0.997, 5.856], [2.248, 9.017, 10.759], [6.042, 1.926, 14.016], [0.135, 3.267, 15.224], [6.349, 9.051, 9.929], [2.02, 3.067, 11.065], [9.912, 2.078, 5.969], [6.963, 6.157, 5.913], [6.29, 4.691, 10.884], [0.601, 4.84, 9.088], [3.625, 4.202, 6.014], [1.872, 6.428, 7.413], [8.14, 9.138, 14.15], [7.683, 8.315, 9.359], [3.659, 9.417, 10.075], [5.536, 4.898, 9.503], [9.777, 4.411, 14.483], [3.558, 1.579, 7.783], [3.666, 2.724, 5.324], [2.101, 2.668, 12.626], [5.028, 9.782, 9.35], [2.215, 9.92, 12.107], [4.324, 0.111, 5.709], [2.386, 6.914, 5.93], [5.187, 4.408, 6.381], [7.48, 7.823, 7.816], [9.247, 5.914, 14.4], [4.714, 9.126, 6.254], [2.556, 3.998, 7.238], [3.81, 8.869, 17.826], [6.424, 3.493, 14.266], [5.04, 0.714, 14.479], [2.421, 4.604, 10.8], [6.7, 4.818, 6.758], [1.29, 4.928, 7.649], [7.256, 4.287, 13.155], [8.854, 9.472, 9.315], [6.437, 5.697, 25.688], [1.187, 8.451, 23.927], [3.142, 2.595, 19.464], [1.179, 5.723, 23.736], [10.002, 3.14, 16.74], [9.999, 9.812, 22.015], [4.553, 9.52, 20.15], [4.691, 8.453, 23.916], [4.69, 0.478, 23.731], [6.438, 0.447, 25.683], [9.954, 7.103, 21.99], [2.935, 5.698, 25.682], [9.94, 9.571, 24.225], [8.185, 1.734, 25.32], [2.808, 4.648, 22.153], [8.186, 6.983, 25.318], [1.321, 0.698, 21.557], [2.897, 9.902, 22.114], [3.084, 1.828, 21.439], [4.687, 1.736, 25.314], [4.686, 3.201, 23.925], [4.65, 0.546, 21.587], [7.136, 3.742, 18.16], [9.937, 8.136, 25.752], [8.276, 9.907, 20.127], [8.237, 0.81, 21.608], [6.435, 8.138, 25.739], [4.554, 5.541, 21.593], [4.687, 6.988, 25.309], [0.813, 5.787, 17.531], [6.435, 2.888, 25.749], [4.669, 4.138, 20.132], [1.183, 3.198, 23.924], [9.934, 5.694, 25.688], [8.193, 8.448, 23.927], [4.267, 7.198, 16.777], [9.932, 4.318, 24.218], [9.934, 2.886, 25.745], [6.47, 4.508, 22.029], [8.229, 7.457, 20.385], [8.129, 5.905, 21.655], [2.934, 4.319, 24.218], [10.07, 4.587, 22.066], [2.94, 8.137, 25.739], [2.736, 8.337, 19.586], [9.94, 0.445, 25.697], [10.046, 3.299, 20.489], [0.943, 7.402, 20.115], [2.934, 2.887, 25.745], [2.94, 9.57, 24.214], [8.192, 0.472, 23.74], [4.688, 5.723, 23.732], [1.169, 4.818, 19.92], [1.185, 1.734, 25.317], [2.941, 0.446, 25.681], [1.207, 9.867, 19.933], [9.563, 8.443, 18.633], [6.443, 1.81, 21.664], [6.583, 3.286, 20.21], [6.437, 4.319, 24.219], [8.183, 3.194, 23.925], [1.184, 6.985, 25.316], [6.471, 9.801, 22.041], [10.038, 1.85, 21.909], [8.184, 5.722, 23.736], [1.277, 5.99, 21.645], [4.975, 1.62, 19.589], [6.97, 0.926, 18.094], [1.182, 0.476, 23.736], [5.554, 7.893, 15.439], [6.444, 9.57, 24.214], [8.26, 2.26, 17.17], [5.003, 4.182, 14.695], [7.784, 6.08, 15.18], [7.768, 5.62, 11.657], [9.629, 10.372, 14.804], [0.971, 10.494, 15.659], [3.081, 6.253, 15.598], [6.064, 6.9, 21.292], [3.473, 0.965, 14.294], [10.322, 7.34, 17.095], [5.733, 6.018, 17.446], [7.302, 3.528, 15.724], [6.485, 8.383, 13.883], [1.135, 0.053, 17.649], [5.477, 9.931, 13.53], [1.703, 0.816, 13.416], [3.171, 4.765, 14.311], [10.373, 1.847, 14.432], [8.254, 9.834, 17.793], [8.315, 4.593, 20.227], [7.3, 5.268, 16.879], [1.133, 2.118, 19.911], [6.501, 8.619, 20.362], [5.012, 0.115, 18.004], [9.121, 6.328, 12.874], [8.411, 2.159, 20.013], [9.897, 8.475, 20.578], [10.285, 6.84, 15.264], [2.726, 3.927, 18.057], [6.443, 8.928, 18.333], [2.932, 0.976, 18.145], [1.341, 8.488, 17.625], [3.06, 6.497, 18.585], [9.768, 0.752, 18.002], [1.692, 3.669, 15.154], [3.155, 7.018, 21.183], [8.214, 0.775, 15.842], [9.437, 9.003, 16.3], [8.702, 6.234, 17.616], [10.388, 10.197, 13.174]]}, "structure_after_r2SCAN": {"cell_angstrom": [10.5, 10.5, 31.0], "elements": "O O Si O O O O Si O O O Si O O O Si O Si Si O O O O O O O Si O Si Si O O O Si O O Si O Si O Si O O O O Si O O Si O Si O O O O Si O O Si O O Si Si O O Si Si O Si Si O O O O Hf O O O O O O O O O Hf Hf O Hf Hf O O Hf O Hf O O O Hf O Hf Hf O O O O O O Hf Hf O O O Hf Hf O O Hf O Hf O O Hf O O O Hf O O O O Hf Hf O Hf O O O Hf O O O O Hf Hf O O Ta Ta O O O O Ta O O Ta Zr O Zr Zr O Zr O Ta O Zr Zr O O Ta O O O O O O O O O O O O O", "tags": "100010011000011001001011001001101010111110011001111100111000010011110011221211122212221211122112112121212221221112121211222212211112221121112121111111111111111111111111111111111111111", "positions_angstrom": [[5.839, 0.457, 15.929], [10.329, 9.98, 5.473], [3.38, 1.358, 6.176], [6.757, 5.049, 8.37], [0.968, 9.35, 9.842], [6.169, 8.656, 5.673], [4.841, 9.188, 7.855], [2.888, 5.312, 18.372], [3.728, 5.822, 12.636], [3.032, 5.545, 5.248], [8.821, 7.913, 5.549], [7.364, 7.682, 6.216], [7.902, 3.769, 6.401], [8.039, 7.06, 10.279], [3.098, 2.057, 10.33], [0.332, 0.782, 6.291], [10.494, 8.426, 7.581], [4.211, 2.07, 9.157], [10.331, 9.633, 8.67], [9.469, 2.91, 8.397], [9.068, 4.443, 10.6], [4.723, 3.605, 8.997], [4.462, 6.012, 9.916], [5.296, 0.894, 9.48], [10.488, 4.592, 6.693], [1.016, 7.548, 5.282], [10.128, 3.691, 9.67], [3.54, 8.05, 5.91], [9.413, 3.357, 6.836], [3.284, 5.977, 11.067], [6.853, 7.033, 12.687], [0.295, 0.471, 7.895], [0.566, 2.727, 10.57], [10.304, 8.426, 5.951], [2.364, 7.298, 10.896], [1.853, 0.997, 5.856], [2.294, 8.92, 10.687], [6.603, 1.904, 13.798], [0.591, 3.468, 15.183], [6.371, 9.045, 9.935], [2.066, 3.048, 11.097], [9.912, 2.078, 5.969], [6.963, 6.157, 5.913], [6.397, 4.717, 10.89], [0.668, 4.807, 9.106], [3.625, 4.202, 6.014], [1.872, 6.428, 7.413], [8.849, 9.031, 13.876], [7.703, 8.333, 9.335], [3.68, 9.375, 10.018], [5.588, 4.872, 9.521], [10.522, 4.396, 13.957], [3.558, 1.579, 7.783], [3.666, 2.724, 5.324], [2.157, 2.622, 12.656], [5.059, 9.774, 9.333], [2.418, 9.711, 12.11], [4.324, 0.111, 5.709], [2.386, 6.914, 5.93], [5.187, 4.408, 6.381], [7.48, 7.823, 7.816], [9.918, 5.89, 14.068], [4.714, 9.126, 6.254], [2.556, 3.998, 7.238], [4.709, 8.841, 17.875], [6.868, 3.468, 14.154], [5.61, 0.731, 14.32], [2.481, 4.579, 10.867], [6.7, 4.818, 6.758], [1.29, 4.928, 7.649], [7.647, 4.334, 13.076], [8.859, 9.499, 9.317], [7.44, 5.615, 25.514], [2.19, 8.369, 23.753], [4.047, 2.547, 19.242], [2.182, 5.641, 23.562], [10.26, 3.902, 16.606], [10.99, 9.736, 21.836], [5.634, 9.512, 20.075], [5.694, 8.371, 23.741], [5.692, 0.396, 23.556], [7.44, 0.365, 25.509], [10.93, 7.021, 21.788], [3.938, 5.616, 25.507], [10.943, 9.489, 24.05], [9.188, 1.652, 25.146], [3.808, 4.558, 21.979], [9.189, 6.9, 25.143], [2.281, 0.661, 21.368], [3.854, 9.766, 21.88], [4.046, 1.748, 21.257], [5.69, 1.653, 25.14], [5.689, 3.119, 23.751], [5.661, 0.546, 21.418], [8.064, 3.594, 18.018], [10.94, 8.053, 25.578], [9.255, 9.87, 19.948], [9.218, 0.743, 21.457], [7.438, 8.056, 25.565], [5.568, 5.442, 21.425], [5.69, 6.906, 25.135], [1.735, 5.863, 17.41], [7.438, 2.806, 25.574], [5.658, 4.072, 19.96], [2.186, 3.116, 23.75], [10.937, 5.612, 25.514], [9.196, 8.366, 23.753], [5.189, 7.141, 16.819], [10.935, 4.235, 24.043], [10.936, 2.804, 25.571], [7.472, 4.429, 21.868], [9.254, 7.408, 20.145], [9.116, 5.857, 21.453], [3.936, 4.237, 24.043], [11.038, 4.51, 21.918], [3.943, 8.055, 25.564], [3.808, 8.408, 19.734], [10.943, 0.363, 25.522], [10.992, 3.253, 20.337], [2.018, 7.431, 20.039], [3.937, 2.805, 25.57], [3.943, 9.488, 24.039], [9.195, 0.39, 23.565], [5.691, 5.64, 23.558], [2.07, 4.838, 19.771], [2.188, 1.652, 25.142], [3.944, 0.364, 25.507], [2.221, 9.867, 19.738], [10.725, 8.56, 18.424], [7.388, 1.726, 21.479], [7.555, 3.206, 19.977], [7.44, 4.237, 24.045], [9.186, 3.112, 23.75], [2.187, 6.902, 25.142], [7.514, 9.725, 21.906], [11.032, 1.783, 21.774], [9.187, 5.64, 23.561], [2.273, 5.943, 21.494], [5.868, 1.566, 19.395], [7.885, 0.931, 17.986], [2.185, 0.394, 23.561], [6.404, 8.007, 15.501], [7.446, 9.488, 24.04], [8.989, 2.19, 16.707], [5.397, 4.06, 14.525], [8.611, 5.934, 15.08], [7.953, 5.622, 11.582], [10.122, 10.364, 14.649], [1.608, 10.479, 15.25], [3.959, 6.279, 15.63], [7.094, 6.815, 21.099], [4.055, 0.988, 14.088], [11.22, 7.323, 16.744], [6.706, 5.937, 17.32], [7.767, 3.44, 15.56], [7.1, 8.418, 13.823], [2.015, -0.03, 17.291], [6.046, 9.912, 13.438], [2.23, 0.699, 13.316], [3.636, 4.833, 14.34], [10.509, 1.938, 15.01], [9.154, 9.812, 17.666], [9.29, 4.566, 20.018], [8.327, 5.195, 16.815], [2.08, 2.116, 19.764], [7.527, 8.562, 20.21], [5.902, 0.095, 17.833], [9.492, 6.38, 12.625], [9.378, 2.104, 19.956], [10.907, 8.43, 20.365], [11.063, 6.726, 14.935], [3.64, 3.966, 17.936], [7.378, 8.895, 18.19], [3.777, 0.956, 17.922], [2.233, 8.515, 16.968], [4.004, 6.506, 18.586], [10.673, 0.818, 17.558], [2.178, 3.699, 15.252], [4.184, 6.962, 21.178], [8.62, 0.442, 15.729], [10.13, 8.901, 16.088], [9.582, 6.408, 17.464], [10.738, 10.674, 13.036]]}, "run_times": ["melt and quench of 2 cells with the learned potential PET-MAD, 64 runs (183 atoms): 2,191 to 5,471 s each on 4 vCPUs (AMD EPYC, Intel Xeon).", "r²SCAN relaxation, 128 runs (183 atoms): 156 to 1,100 s each on 16 vCPUs (AMD EPYC, Intel Xeon).", "HSE06 single point, 4 runs (183 atoms): 549 to 808 s each on 16 vCPUs (AMD EPYC)."]}